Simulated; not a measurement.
{"formula": "Cs4TlBr5", "space_group": "I4", "property": "spin–orbit splittings at the band edges", "method": {"name": "r²SCAN with spin–orbit coupling", "program": "dft", "known_error": "In our tests on 11 semiconductors with no atom heavier than tellurium, r²SCAN's split-off energies were typically 5% under the measured ones (in Carrier and Wei, arXiv:cond-mat/0403409), while its gaps are usually too narrow, and its spin splittings have had only one test against measurement (Sakano et al., arXiv:1205.3005)."}, "notes": ["The bands, and so the gap, were made self-consistent with spin–orbit coupling, with no atom moved.", "Coordinates of k are in the reciprocal axes of the conventional cell.", "The remaining notes are on the crystal's structure and ground state.", "Without spin–orbit coupling, the gap in r²SCAN+rVV10 of a halide of Tl or Pb is typically about 10% too narrow.", "With spin–orbit coupling a gap in r²SCAN+rVV10 is usually too narrow, so it needn't be nearer the real one than the gap without."], "values": {"r²SCAN_gap_without_the_coupling_eV": 4.28, "r²SCAN_gap_with_the_coupling_eV": 3.88, "valence_top_at": "zone-boundary point k = (0.5, 0.5, 0.5)", "conduction_bottom_at": "near k = (0.17, 0.33, 0.5)", "valence_spin_splitting_meV": 0, "conduction_spin_splitting_meV": 2, "conduction_spin_splitting_coefficient_α_eV_Å": "under 0.05"}, "structure": {"cell": {"a": 11.192, "c": 7.144}, "sites": [["Cs", "8c", 0.0954, 0.299, 0], ["Tl", "2a", 0, 0, 0.5017], ["Br", "2a", 0, 0, 0.0569], ["Br", "8c", 0.0954, 0.2854, 0.5001]], "relaxed_in": "r²SCAN+rVV10", "starting_structure": "a calculated one from the Alexandria database"}, "ground_state": {"method": "r²SCAN+rVV10", "program": "dft", "energy_above_hull_meV_per_atom": 48, "magnetic_order": "none"}, "notes_on_the_results": {"notes": ["Without the coupling, neither edge is a threefold level that lies clear of the other bands, so no split-off energy is given.", "Spins at the valence edge: the band's two branches lie within 1 meV of each other. The edge is a valley away from the k-points at which time reversal makes them meet, so it has no linear coefficient.", "Spins at the conduction edge: the band's two branches lie 2.5 meV apart. The edge lies 0.132 Å⁻¹ from the zone-boundary point k = (0.5, 0, 0.5), where time reversal makes them meet, and under 1 meV lower than the band there. Near that point they have no splitting that is linear in k, or one with a coefficient under 0.05 eV Å. The fit gives about 0.027, which is too small to be resolved here."]}, "run_times": {"this_property": ["r²SCAN single point, 2 runs (10 atoms): 10 s (24 k-points) and 50 s (96 k-points) on 4 vCPUs (Intel Xeon).", "r²SCAN single point with band energies, 2 runs (10 atoms, 24 k-points): 37 s (bands at 37 k-points) and 42 s (bands at 44 k-points) on 4 vCPUs (Intel Xeon).", "r²SCAN+SOC single point with band energies (10 atoms, 24 k-points, with a search for the band edges over many further k-points): 40 s on 16 vCPUs (AMD EPYC).", "Together these used 20 vCPU-minutes."]}}